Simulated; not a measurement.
{"formula": "MnGeF6", "space_group": "P2_1/c", "property": "magnetic ground state among collinear orders", "method": {"name": "r²SCAN+U (U = 1.7 eV on Mn)", "program": "dft", "known_error": "On oxides and halides with a U in our tests, it told rightly whether a magnet has a net moment or is an antiferromagnet in 158 of 184, missed measured ordered moments by 0.3 μB on average, and gave an order to 10 of 11 that really have none. Its competing phases and elements may have used any of our builds. Put on one zero, their energies agreed within 0.13 meV per atom in nine of ten, but about one magnetic run in fifty ended in another state."}, "notes": ["The moments are spins alone, and a site's is that within a sphere whose radius is about 0.4 of its atom's shortest bond.", "In our tests on five chlorides and bromides, the gap in r²SCAN with a U was up to 1.5 eV too narrow. We have tested no fluoride, whose gap may be several eV too narrow."], "caution": "Some of these results are doubtful; see the notes after them.", "structure": {"cell": {"a": 5.173, "b": 5.417, "c": 9.096, "beta": 124.39}, "sites": [["Mn", "2a", 0, 0, 0], ["Ge", "2d", 0.5, 0, 0.5], ["F", "4e", 0.163, 0.1773, 0.4468], ["F", "4e", 0.2771, 0.7197, 0.4477], ["F", "4e", 0.3791, 0.0229, 0.2718]], "relaxed_in": "r²SCAN+U (U = 1.7 eV on Mn)", "starting_structure": "a calculated one from the Alexandria database"}, "values": {"magnetic_order": "antiferromagnetic", "kind_of_order_is_decided_in_this_method": true, "net_moment_μB_per_formula_unit": 0.0, "site_moments_μB": {"Mn": [4.29, -4.29]}, "list_of_orders": [{"order": "spins opposed in all of the Mn–Mn pairs at 5.17 Å, half at 5.29 Å and all at 5.42 Å", "energy_meV_per_magnetic_atom": -2.2}, {"order": "the ground state's order (spins opposed in none of the Mn–Mn pairs at 5.17 Å, all at 5.29 Å and none at 5.42 Å)", "energy_meV_per_magnetic_atom": -2.2}, {"order": "spins opposed in none of the Mn–Mn pairs at 5.17 Å, half at 5.29 Å and all at 5.42 Å", "energy_meV_per_magnetic_atom": -1.8}, {"order": "spins opposed in all of the Mn–Mn pairs at 5.17 Å, none at 5.29 Å and none at 5.42 Å", "energy_meV_per_magnetic_atom": -1.5}, {"order": "parallel spins", "energy_meV_per_magnetic_atom": 0}]}, "ground_state": {"method": "r²SCAN+U", "program": "dft", "energy_above_hull_meV_per_atom": 0}, "notes_on_the_results": {"notes": ["By their coarse meshes of k-points, the list's energies can be several meV off.", "Spins are parallel out to 5.17 Å, and opposed in all of the Mn–Mn pairs at 5.29 Å and in all at 5.31 Å. The spins form alternating (001) layers, 3.8 Å apart.", "This is the lowest state found from eight collinear starts. The list's distances and energies, per Mn, are from rougher runs with fewer k-points, on the structure relaxed from parallel spins. With the full k-points, and relaxed only where that promised a gain, this state lies 2.2 meV per Mn below parallel spins. Relaxing this order promised next to no gain, so its structure is the one to which the parallel start relaxed. The list leaves out further states, from −1.5 up."]}}